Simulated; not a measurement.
{"formula": "SmPd2Al3", "space_group": "P6/mmm", "property": "relaxed structure and ground state", "method": {"name": "r²SCAN", "program": "VASP 6.6.1", "in_general": "The crystal is relaxed with density functional theory in VASP, a plane-wave PAW code, using r²SCAN, a meta-GGA functional, with spin. DFT starts from a learned potential's guess (PET-MAD or PET-OMat) where that lies near the starting structure, and from the starting structure too where the guess goes far. A few collinear magnetic orders are tried wherever a moment survives, and the relaxation keeps the starting symmetry unless such an order lowers it. All this is at 0 K, for perfectly ordered crystals, without zero-point energy, spin–orbit coupling, a Hubbard U or long-range dispersion forces. VASP gives the energies, forces and stresses, and our own optimiser moves the atoms and the cell, with the stress corrected for the finite cutoff.", "caveats": ["Holding 4f in the core leaves false steps in formation energy. Beyond La's own error against measurement, our sesquioxides in plain r²SCAN are bound too weakly by 0.4 eV for each Pr, 0.2 for Nd and 0.1 for Sm, Gd or Lu, and too strongly by 0.1 for Tb to Er and 0.25 for Tm.", "The steps are smaller in halides and alloys. The energy above competing phases mostly cancels these steps. A frozen 4f shell overstates the lanthanides' contraction. In our r²SCAN tests against measured cells, insulators' volumes were typically 2% too large with Pr or Nd and 1 to 2% too small with Dy to Tm, against 0.5% too large with Y, La or Lu.", "Our PAW files hold the 4f electrons of Sm in the core, as those of a trivalent ion, so its 4f moments and levels are left out unless a method treats that shell by name."]}, "notes": ["Sm is calculated as trivalent, with its 4f electrons held in the core, so their moment and levels are left out.", "Holding 4f in the core leaves false steps in formation energy. Beyond La's own error against measurement, our sesquioxides in plain r²SCAN are bound too weakly by 0.4 eV for each Pr, 0.2 for Nd and 0.1 for Sm, Gd or Lu, and too strongly by 0.1 for Tb to Er and 0.25 for Tm. The steps are smaller in halides and alloys. The energy above competing phases mostly cancels these steps. A frozen 4f shell overstates the lanthanides' contraction. In our r²SCAN tests against measured cells, insulators' volumes were typically 2% too large with Pr or Nd and 1 to 2% too small with Dy to Tm, against 0.5% too large with Y, La or Lu."], "values": {"volume_Å3_per_atom": 17.79, "density_g_per_cm3": 6.91, "band_gap_eV": 0.0, "magnetic_order_without_4f_moments": "none"}, "structure": {"cell": {"a": 5.403, "c": 4.222}, "sites": [["Sm", "1a", 0, 0, 0], ["Pd", "2c", "1/3", "2/3", 0], ["Al", "3g", 0.5, 0, 0.5]], "relaxed_in": "r²SCAN", "starting_structure": "a measured one from the Crystallography Open Database", "before_relaxation": {"space_group": "P6/mmm", "cell": {"a": 5.413, "c": 4.2}, "sites": [["Sm", "1a", 0, 0, 0], ["Pd", "2c", "1/3", "2/3", 0], ["Al", "3g", 0.5, 0, 0.5]]}}, "measured": ["Measured at an unlisted temperature: a = 5.413 Å and c = 4.200 Å (Physik (Berlin) 186, 661, 1993; COD 1522065). The relaxed volume is 0.1% larger."], "notes_on_the_results": {"notes": ["Relaxed SmPd₂Al₃: space group P6/mmm, 6 atoms in the primitive cell, 17.79 Å³ per atom, 6.91 g/cm³", "Neighbours: Sm has 6 Pd at 3.12 Å and 12 Al at 3.43 Å. Pd has 6 Al at 2.62 Å, 3 Pd at 3.12 Å and 3 Sm at 3.12 Å. Al has 4 Pd at 2.62 Å, 4 Al at 2.70 Å and 4 Sm at 3.43 Å [icosahedron].", "Formation energy: −0.901 eV per atom, from rhombohedral Sm (space group R-3m), fcc Pd (space group Fm-3m, ferromagnetic in r²SCAN, unlike the real metal; the moments lower it by about 10 meV per atom) and fcc Al (space group Fm-3m).", "Magnetism: no moments. No lower state came from starting with parallel spins. Sm's 4f moment is left out, since its 4f electrons are held in the core.", "Band gap (r²SCAN): none, so it is a metal. The density of states at the Fermi level, averaged over about 0.1 eV, is 0.41 per eV per atom."]}, "run_times": {"this_calculation": ["The learned potential PET-OMat, first guess at the structure, which DFT may not use (6 atoms): 8 s on 4 vCPUs (AMD EPYC).", "VASP, r²SCAN single point, 4 runs (6 atoms): from 71 s (288 k-points, light settings) to 2.7 min (640 k-points) on 4 vCPUs (AMD EPYC), summing to 7.5 min.", "The learned potential PET-OMat, finite-difference Hessian to precondition DFT's relaxation, 2 runs (6 atoms): 10 s each on 4 vCPUs (AMD EPYC).", "VASP, r²SCAN relaxation (6 atoms, 252 k-points, 3 steps): 4.9 min on 4 vCPUs (AMD EPYC).", "VASP, r²SCAN relaxation (6 atoms, 640 k-points, 2 steps): 79 s on 16 vCPUs (AMD EPYC).", "VASP, r²SCAN single point with band energies (6 atoms, 576 k-points, bands at 116 k-points): 5.1 min on 4 vCPUs (AMD EPYC).", "Together these used 93 vCPU-minutes."]}}